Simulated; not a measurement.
{"formula": "Rb2PaI5Cl", "space_group": "I4mm", "property": "magnetic ground state among collinear orders", "method": {"name": "r²SCAN+rVV10", "program": "dft", "known_error": "On compounds of Ce, Yb and the actinides in our tests, it told rightly whether a magnet has a net moment or is an antiferromagnet in 29 of 41, and gave moments to 30 of 43 that have no magnetic order. Its competing phases and elements may have used any of our builds. Put on one zero, their energies agreed within 0.13 meV per atom in nine of ten, but about one magnetic run in fifty ended in another state."}, "notes": ["The moments are spins alone, and a site's is that within a sphere whose radius is about 0.4 of its atom's shortest bond.", "The values with spin–orbit coupling rest on a further run, with no atom moved and the spins started along c. All the others leave it out.", "Few compounds of Pa have been made, so a missing competing phase is likelier than usual.", "A partly filled 5f shell has several states in r²SCAN, and a calculation can end in one that is up to 0.1 eV per atom above the lowest, with another gap and another ranking of the magnetic orders.", "The moments on protactinium are the spins alone, without the orbital moment, which opposes the spin and is usually as large or larger. The real moments on protactinium, and their order, may be quite different, or they may vanish.", "r²SCAN puts the filled 5f levels of protactinium too high and the empty ones too low, so the real gap may be much wider than r²SCAN's, as it was by 1.5 to 2 eV in our tests of three dioxides.", "With spin–orbit coupling a gap in r²SCAN+rVV10 is usually too narrow, so it needn't be nearer the real one than the gap without."], "caution": "Some of these results are doubtful; see the notes after them.", "structure": {"cell": {"a": 8.4, "c": 11.061}, "sites": [["Rb", "4b", 0, 0.5, 0], ["Pa", "2a", 0, 0, 0.243], ["I", "2a", 0, 0, 0.5135], ["I", "8c", 0.2552, 0.2552, 0.2534], ["Cl", "2a", 0, 0, 0.0084]], "relaxed_in": "r²SCAN+rVV10", "starting_structure": "a calculated one from the Alexandria database"}, "values": {"magnetic_order": "antiferromagnetic", "kind_of_order_is_decided_in_this_method": true, "net_moment_μB_per_formula_unit": 0.0, "site_moments_μB": {"Pa": [0.94, -0.94]}, "with_spin_orbit": {"sizes_of_spin_moments_μB": {"Pa": 0.87}}, "without_it_on_the_same_k_points": {"sizes_of_spin_moments_μB": {"Pa": 0.94}}, "list_of_orders": [{"order": "the ground state's order (spins opposed in half of the Pa–Pa pairs at 8.12 Å)", "energy_meV_per_magnetic_atom": -0.5}, {"order": "spins opposed in all of the Pa–Pa pairs at 8.12 Å", "energy_meV_per_magnetic_atom": -0.5}, {"order": "parallel spins", "energy_meV_per_magnetic_atom": 0}, {"order": "no moments", "energy_meV_per_magnetic_atom": 603}]}, "ground_state": {"method": "r²SCAN+rVV10", "program": "dft", "energy_above_hull_meV_per_atom": 29}, "notes_on_the_results": {"notes": ["By their coarse meshes of k-points, the list's energies can be several meV off.", "Spins are opposed in half of the Pa–Pa pairs at 8.12 Å and in all at 8.40 Å. The spins form alternating (110) layers, 5.9 Å apart. With its spins parallel, the net moment is 1.00 μB per formula unit, which counts the spin outside the spheres too. The spins lie 8.1 Å or more apart and hardly couple, so they would be paramagnetic at all but the lowest temperatures.", "This is the lowest state found from four collinear starts. The list's distances and energies, per Pa, are from rougher runs with fewer k-points, on the structure relaxed from parallel spins. With the full k-points, and relaxed only where that promised a gain, this state lies 0.5 meV per Pa below parallel spins. Relaxing this order promised next to no gain, so its structure is the one to which the parallel start relaxed. In the list, the state at +603 is a metal."]}}